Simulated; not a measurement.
{"title": "GeH₄(g) → GeH₃* + H*, at two top atoms that face each other across a trough (bare Si and bare Si) on otherwise H-covered Si(110)", "sort": "dissociative adsorption", "process": "epitaxy on Si from the vapour, or its doping, pretreatment or contamination", "equation": "GeH₄(g) → GeH₃* + H*", "surface": "H-covered Si(110): unreconstructed. Each dangling bond bears H, except at the reacting site. The site is two top atoms that face each other across a trough (Si and Si), which are bare. What it costs to uncover a site isn't counted. In the equation, * marks a group on the surface.", "molecules": ["germane"], "series": [{"series": "dissociative adsorption, as the site changes (reaction: GeH₄(g) → GeH₃* + H*; crystal: Si; face: (110); cover of the other sites: H)", "what_changes": "the site", "here": "at two top atoms that face each other across a trough (bare Si and bare Si)"}, {"series": "dissociative adsorption, as the reaction changes (crystal: Si; face: (110); cover of the other sites: H; at two top atoms that face each other across a trough (bare Si and bare Si))", "what_changes": "the reaction", "here": "GeH₄(g) → GeH₃* + H*"}], "method": {"slab": "The slab has 5 atomic layers, and was built at the bulk's r²SCAN+rVV10 lattice constants. Its lowest layer is held, as is the underside's ending of H. The top's reconstruction and cover were chosen, and weren't tested against others. For this record DFT relaxed all but the 24 held atoms of the slab's 82 (Si₆₀H₂₂), in a periodic cell of 11.53 by 10.87 Å at 90° (1.25 nm²) that is 27.5 Å high.", "dft": "Plane-wave PAW DFT in our DFT code, with a cutoff of 510 eV (around which the plane waves fade out), a 2×2 mesh of k-points shifted from Γ by 0.5 and 0.5 of a step, Gaussian smearing of 0.02 eV and a dipole correction. Each gas is one molecule in a box, at the same cutoff. Structures were converged on r²SCAN+rVV10's own forces, to 0.03 eV/Å unless a doubt says otherwise, by our optimiser, in which a learned potential only chooses the next point. Each energy is then a single point with a search for lower electronic states, magnetic ones included. The values in HSE06-D3(BJ), rev-vdW-DF2 and RPBE are such single points on r²SCAN+rVV10's structures, and not those methods' own minima or saddles. RPBE has no dispersion term, so can put a state that dispersion binds, as it does a large adsorbed molecule, far too high.", "search": "Paths were searched with the potential PET-MAD (PET-MAD-S 1.6, learned from r²SCAN without spin), with D3(BJ) added. From 2 choices of reacting atoms it relaxed 110 poses with the bonds half made, tried to climb from 5 of them to saddles, and drove the bonds from 10 other starts, and found 13 paths, repeats included. One of the lowest paths was then tried in DFT. Each saddle has a negative curvature in DFT, and was followed down on both sides. A lower path, or another reaction altogether, may exist. Any barrier between the gas and the path's start wasn't searched for in DFT.", "zero_point_terms": "They are harmonic, from the vibrations of 17 atoms at and around the reacting bonds, with all the others held. Each is for r²SCAN+rVV10's own states, and needn't suit a method whose value is between others."}, "known_errors": ["This sort of step missed our check against measurements. Against 3 measured activation energies of hydrides' and HCl's sticking on Si(001) and Ge(001), with zero-point terms added and the lowest of our mechanisms for each, r²SCAN+rVV10 was off by 0.33 eV on average (98% of their mean size), and too low in each. On the same structures the error was 0.26 eV (77%) in HSE06-D3(BJ), 0.21 eV (62%) in rev-vdW-DF2, 0.19 eV (57%) in RPBE. An apparent activation energy of sticking is only a rough measure of the saddle's energy from the gas.", "In 94 random steps of this kind, a second search with two to four times the tries found a path more than 0.1 eV lower, or one with no barrier, in 6, where barriers averaged 1.0 eV. Six slower ones hadn't ended, and neither search can find a mechanism that wasn't among its routes.", "On our structures, mostly of non-metals, VASP's single points repeated 133 of r²SCAN+rVV10's barriers to 0.008 eV on average (1% of their mean size), and 159 reaction energies to 0.012 eV (1%). A finer k-mesh moved such values by under 0.01 eV on average (under 1%), and by 0.17 eV at most.", "Energies are electronic ones, extrapolated to no smearing, with no zero-point, thermal or entropy terms and no spin–orbit coupling. They hold for this slab and coverage, and the slab's size wasn't varied for this case."], "doubts": ["Some of these results are doubtful; see the notes after them."], "reacting_bonds": {"site_and_mechanism": "GeH₃ goes to a surface Si atom and H to the other", "bonds_to_form": ["Ge83–Si8", "H84–Si5"], "bonds_to_break": ["Ge83–H84"]}, "outcome": "One saddle was found on the path.", "values": [{"quantity": "barrier", "definition": "The energy of the saddle less that of the adsorbed complex. The path itself starts 0.08 eV above the latter, and no barrier between those two was calculated. In rev-vdW-DF2, another of the path's saddles or minima gives a larger value, which is the one given.", "eV": {"r²SCAN+rVV10": 0.1, "HSE06-D3(BJ)": 0.07, "rev-vdW-DF2": 0.01, "RPBE": 0.16}, "agreement": "The slab's 3 methods with dispersion span 0.09 eV.", "zero_point_term_to_add_eV": {"r²SCAN+rVV10": 0.0}}, {"quantity": "saddle's energy from the gas", "definition": "The energy of the saddle less that of the reactants apart. It's negative where the saddle lies below the gas's level.", "eV": {"r²SCAN+rVV10": -0.08, "HSE06-D3(BJ)": -0.22, "rev-vdW-DF2": -0.27, "RPBE": 0.25}, "agreement": "The slab's 3 methods with dispersion agree on the sign, and span 0.19 eV. RPBE, without dispersion, has the opposite sign to r²SCAN+rVV10.", "zero_point_term_to_add_eV": {"r²SCAN+rVV10": 0.01}}, {"quantity": "reverse barrier", "definition": "The energy of the saddle less that of the path's end.", "eV": {"r²SCAN+rVV10": 2.41, "HSE06-D3(BJ)": 2.43, "rev-vdW-DF2": 2.2, "RPBE": 2.23}, "agreement": "The slab's 3 methods with dispersion span 0.23 eV, or 10% of r²SCAN+rVV10's value.", "zero_point_term_to_add_eV": {"r²SCAN+rVV10": -0.05}}, {"quantity": "largest rise", "definition": "Each method's own largest rise from one state to a later one, between the reactants and the products, among the states that it calculated. In r²SCAN+rVV10 it's from the adsorbed complex to the saddle.", "eV": {"r²SCAN+rVV10": 0.1, "HSE06-D3(BJ)": 0.07, "rev-vdW-DF2": 0.01, "RPBE": 0.25}, "agreement": "The slab's 3 methods with dispersion span 0.09 eV.", "zero_point_term_to_add_eV": {"r²SCAN+rVV10": 0.0}}, {"quantity": "adsorption energy", "definition": "The energy of the adsorbed complex less that of the reactants apart. It's negative where the gas binds, before it reacts. Only places near the reacting sites were searched.", "eV": {"r²SCAN+rVV10": -0.18, "HSE06-D3(BJ)": -0.29, "rev-vdW-DF2": -0.18, "RPBE": 0.09}, "agreement": "The slab's 3 methods with dispersion agree on the sign, and span 0.11 eV, or 61% of r²SCAN+rVV10's value. RPBE, without dispersion, has the opposite sign to r²SCAN+rVV10.", "zero_point_term_to_add_eV": {"r²SCAN+rVV10": 0.01}}, {"quantity": "reaction energy", "definition": "The energy of the path's end less that of the reactants apart. It's negative where the step releases energy. The product is the minimum in which this path ends, and may not be the lowest.", "eV": {"r²SCAN+rVV10": -2.49, "HSE06-D3(BJ)": -2.65, "rev-vdW-DF2": -2.47, "RPBE": -1.97}, "agreement": "The slab's 3 methods with dispersion agree on the sign, and span 0.18 eV, or 7% of r²SCAN+rVV10's value. RPBE, without dispersion, has the same sign as r²SCAN+rVV10.", "zero_point_term_to_add_eV": {"r²SCAN+rVV10": 0.06}}], "rate_constants": {"about": "log₁₀ of rates in s⁻¹ over one saddle at one site, by harmonic transition-state theory. Each takes its method's energies, and r²SCAN+rVV10's quantum vibrations of the atoms that the zero-point terms cover, with those under 50 cm⁻¹ raised to that. The spread is that of the methods with dispersion. It isn't the whole error, since tunnelling, other paths, anharmonic motion and the other atoms' entropy are left out. None is given where a barrier is too low for the theory, or from a molecule that the method binds by under 3kT. They haven't been checked against measurements, and aren't rates of growth or etching.", "tables": [{"of": "From the gas over the saddle. It's for a free site and an ideal gas at 1 Torr, and holds while adsorbed molecules mostly desorb again. None is given where they would mostly fill the site.", "rates": [{"celsius": 400, "log10_per_second": {"r²SCAN+rVV10": 2.7, "HSE06-D3(BJ)": 3.7, "rev-vdW-DF2": 4.1, "RPBE": 0.2}, "spread_in_decades": 1.4}, {"celsius": 600, "log10_per_second": {"r²SCAN+rVV10": 2.7, "HSE06-D3(BJ)": 3.5, "rev-vdW-DF2": 3.8, "RPBE": 0.8}, "spread_in_decades": 1.1}, {"celsius": 800, "log10_per_second": {"r²SCAN+rVV10": 2.8, "HSE06-D3(BJ)": 3.4, "rev-vdW-DF2": 3.7, "RPBE": 1.2}, "spread_in_decades": 0.9}, {"celsius": 1000, "log10_per_second": {"r²SCAN+rVV10": 2.9, "HSE06-D3(BJ)": 3.4, "rev-vdW-DF2": 3.6, "RPBE": 1.5}, "spread_in_decades": 0.7}]}, {"of": "From the adsorbed complex over the saddle. The molecule can desorb instead, so this doesn't rank gases by how readily they react. In rev-vdW-DF2 another saddle or minimum gives a larger rise, so there the step is probably slower.", "rates": [{"celsius": 400, "log10_per_second": {"r²SCAN+rVV10": null, "HSE06-D3(BJ)": 10.2, "rev-vdW-DF2": null, "RPBE": null}}, {"celsius": 600, "log10_per_second": {"r²SCAN+rVV10": null, "HSE06-D3(BJ)": 10.3, "rev-vdW-DF2": null, "RPBE": null}}]}, {"of": "Backwards from the path's end over the saddle.", "rates": [{"celsius": 400, "log10_per_second": {"r²SCAN+rVV10": -5.2, "HSE06-D3(BJ)": -5.3, "rev-vdW-DF2": -3.7, "RPBE": -3.8}, "spread_in_decades": 1.6}, {"celsius": 600, "log10_per_second": {"r²SCAN+rVV10": -1.1, "HSE06-D3(BJ)": -1.2, "rev-vdW-DF2": 0.1, "RPBE": -0.1}, "spread_in_decades": 1.3}, {"celsius": 800, "log10_per_second": {"r²SCAN+rVV10": 1.5, "HSE06-D3(BJ)": 1.4, "rev-vdW-DF2": 2.4, "RPBE": 2.3}, "spread_in_decades": 1.0}, {"celsius": 1000, "log10_per_second": {"r²SCAN+rVV10": 3.2, "HSE06-D3(BJ)": 3.1, "rev-vdW-DF2": 4.0, "RPBE": 3.9}, "spread_in_decades": 0.9}]}]}, "states": {"about": "All of these are r²SCAN+rVV10's, unless a key names another method. An atom's number is its place in the cell, and a bonded neighbour is any atom within about 1.3 times the sum of the covalent radii, which at a saddle can be a mere contact. Energies count from the surface before the step, with any arriving gas far away. An imaginary wavenumber is from DFT's curvature along a direction that the optimiser's model gave, so its size is a lower limit. Stiff vibrations are the harmonic ones above 1300 cm⁻¹, of the atoms around the reacting bonds alone. Bader's charges are left out where their basins were doubtful, and on a slab with covalent bonds between like atoms, where their signs can mislead. Löwdin's are on another scale, and are too positive by the electrons that their orbitals miss, as their mean shows. Atoms' moments are Hirshfeld's. A slab's gap and edges are those of the whole thin slab at its k-points, surface states and underside included, so they aren't the material's own. Those points omit Γ, so they can overstate even the slab's gap, and serve only to compare states. Where a molecule has no bound empty level, its LUMO is a state of its box. The dipole is the whole cell's, and is positive where its positive end is on top.", "in_order": [{"state": "the surface before the step", "is": "a minimum", "stiff_vibrations_per_cm": [2148, 2149, 2152, 2157], "bonded_neighbours_Å": {"Si5": "Si2 2.33, Si17 2.33, Si3 2.33", "Si8": "Si11 2.33, Si20 2.33, Si10 2.33"}, "loewdin_charges_e": {"Si5": 0.02, "Si8": 0.02, "mean of all atoms": 0.04}, "moments_muB": {"cell": 0.0, "Si8": -0.57, "Si5": 0.57}, "gap_eV": {"r²SCAN+rVV10": 1.21, "HSE06-D3(BJ)": 1.55}, "band_edges_from_the_vacuum_eV": {"r²SCAN+rVV10": {"highest_filled": -5.09, "lowest_empty": -3.88}, "HSE06-D3(BJ)": {"highest_filled": -5.27, "lowest_empty": -3.73}}, "dipole_e_Å": -0.02}, {"state": "the arriving gas", "is": "a molecule of GeH₄", "lengths_Å": {"Ge83–H84": 1.52}, "stiff_vibrations_per_cm": [2165, 2175, 2176, 2176], "bonded_neighbours_Å": {"Ge83": "H84 1.52, H87 1.52, H86 1.52, H85 1.52", "H84": "Ge83 1.52"}, "loewdin_charges_e": {"Ge83": 0.39, "H84": -0.04, "mean of all atoms": 0.04}, "homo_lumo_gap_eV": {"r²SCAN+rVV10": 8.5, "HSE06-D3(BJ)": 8.66}}, {"state": "the adsorbed complex", "is": "a minimum off the path, the lowest that was found with the gas whole, which may lie at another site", "energy_eV": -0.18, "lengths_Å": {"Ge83–H84": 1.52, "Ge83–Si8": 3.77, "H84–Si5": 3.3}, "stiff_vibrations_per_cm": [2137, 2146, 2148, 2150, 2151, 2156, 2157, 2160], "bonded_neighbours_Å": {"Si5": "Si2 2.33, Si17 2.33, Si3 2.33", "Si8": "Si20 2.32, Si11 2.33, Si10 2.33", "Ge83": "H86 1.52, H85 1.52, H84 1.52, H87 1.52", "H84": "Ge83 1.52"}, "loewdin_charges_e": {"Si5": 0.02, "Si8": 0.02, "Ge83": 0.36, "H84": -0.05, "mean of all atoms": 0.04}, "moments_muB": {"cell": 0.0, "Si5": 0.55, "Si8": -0.53}, "gap_eV": {"r²SCAN+rVV10": 1.19, "HSE06-D3(BJ)": 1.53}, "dipole_e_Å": -0.01}, {"state": "the path's start", "is": "a minimum", "energy_eV": -0.1, "lengths_Å": {"Ge83–Si8": 3.83, "H84–Si5": 1.73, "Ge83–H84": 1.62}, "stiff_vibrations_per_cm": [1716, 2112, 2118, 2138, 2150, 2155, 2200, 2232], "bonded_neighbours_Å": {"Si5": "H84 1.73, Si17 2.33, Si3 2.33, Si2 2.33", "Si8": "Si11 2.36, Si20 2.36, Si10 2.37", "Ge83": "H86 1.51, H85 1.51, H87 1.52, H84 1.62", "H84": "Ge83 1.62, Si5 1.73"}, "loewdin_charges_e": {"Si5": 0.24, "Si8": -0.28, "Ge83": 0.52, "H84": -0.06, "mean of all atoms": 0.04}, "gap_eV": {"r²SCAN+rVV10": 0.93, "HSE06-D3(BJ)": 1.36}, "dipole_e_Å": 0.33}, {"state": "the saddle", "is": "a saddle", "energy_eV": -0.08, "lengths_Å": {"Ge83–Si8": 3.48, "H84–Si5": 1.72, "Ge83–H84": 1.66}, "angles_deg": {"H84–Ge83–Si8": 67, "Ge83–H84–Si5": 142}, "imaginary_wavenumber_per_cm": 48, "stiff_vibrations_per_cm": [1583, 2102, 2118, 2122, 2152, 2157, 2184, 2225], "bonded_neighbours_Å": {"Si5": "H84 1.72, Si17 2.32, Si2 2.33, Si3 2.34", "Si8": "Si20 2.35, Si11 2.35, Si10 2.37", "Ge83": "H86 1.51, H85 1.51, H87 1.53, H84 1.66", "H84": "Ge83 1.66, Si5 1.72"}, "loewdin_charges_e": {"Si5": 0.23, "Si8": -0.24, "Ge83": 0.49, "H84": -0.07, "mean of all atoms": 0.04}, "gap_eV": {"r²SCAN+rVV10": 0.83, "HSE06-D3(BJ)": 1.21}, "dipole_e_Å": 0.25}, {"state": "the path's end", "is": "a minimum", "energy_eV": -2.49, "lengths_Å": {"Ge83–Si8": 2.38, "H84–Si5": 1.49, "Ge83–H84": 3.25}, "stiff_vibrations_per_cm": [2113, 2137, 2142, 2145, 2148, 2149, 2153, 2168], "bonded_neighbours_Å": {"Si5": "H84 1.49, Si3 2.34, Si2 2.34, Si17 2.35", "Si8": "Si10 2.34, Si11 2.34, Si20 2.36, Ge83 2.38", "Ge83": "H86 1.52, H87 1.52, H85 1.53, Si8 2.38", "H84": "Si5 1.49"}, "loewdin_charges_e": {"Si5": 0.14, "Si8": 0.03, "Ge83": 0.25, "H84": -0.06, "mean of all atoms": 0.04}, "gap_eV": {"r²SCAN+rVV10": 2.05, "HSE06-D3(BJ)": 2.49}, "dipole_e_Å": -0.02}]}, "structures": {"about": "Positions in Å of the reacting groups and the atoms that hold them, with the vacuum along +z. The slab is periodic in its plane, so two bonded atoms may be printed a cell apart. The minima and saddles are r²SCAN+rVV10's.", "the path's start": "Si2 3.79 1.36 14.86; Si3 7.72 1.36 14.86; Si5 5.76 2.59 14.60; Si8 3.86 6.56 15.18; Si10 2.04 8.04 14.91; Si11 5.66 8.06 14.89; Si17 5.73 4.16 12.88; Si20 3.82 5.53 13.06; Ge83 5.41 3.84 17.39; H84 5.77 3.83 15.80; H85 5.94 5.18 17.85; H86 3.92 3.64 17.48; H87 6.22 2.65 17.92", "the saddle": "Si2 3.80 1.37 14.87; Si3 7.70 1.39 14.89; Si5 5.74 2.64 14.64; Si8 3.88 6.56 15.13; Si10 2.04 8.03 14.92; Si11 5.69 8.06 14.89; Si17 5.74 4.14 12.87; Si20 3.83 5.51 13.03; Ge83 5.23 4.24 17.36; H84 5.63 3.92 15.78; H85 5.74 5.60 17.79; H86 3.76 3.96 17.54; H87 6.08 3.13 17.96", "the path's end": "Si2 3.84 1.35 14.88; Si3 7.69 1.35 14.87; Si5 5.77 2.68 14.87; Si8 3.85 6.83 14.91; Si10 1.92 8.17 14.86; Si11 5.77 8.17 14.86; Si17 5.77 4.07 12.98; Si20 3.84 5.43 13.02; Ge83 3.91 5.99 17.15; H84 5.79 3.55 16.09; H85 3.78 7.24 18.02; H86 2.78 5.03 17.51; H87 5.25 5.33 17.47"}, "notes_on_the_results": {"doubts": ["One of the potential's lowest adsorbed complexes reacted as DFT relaxed it, by this step or another, so there may be a way with no barrier, or a deeper well before the saddle.", "At the saddle none of the step's own bonds is clearly forming or breaking: each is either well beyond a bond's length or little changed by the unstable mode, in which H87 moves most. So it's either a very loose saddle or that of another motion on the way, such as a group's turning. Values that rest on it are this path's, and a better path may lie lower."]}, "run_times": ["relaxations with the learned potential PET-MAD and D3(BJ) (82 atoms): 25 s on 8 vCPUs (AMD EPYC).", "r²SCAN+rVV10 relaxation in our DFT code, with the learned potential PET-MAD choosing the steps, 9 runs (82 to 87 atoms): 34 to 679 s each on 16 vCPUs (AMD EPYC, Intel Xeon).", "r²SCAN+rVV10 single point in our DFT code, with a search for lower electronic states, 12 runs (82 to 87 atoms): 109 to 292 s each on 16 vCPUs (AMD EPYC, AMD EPYC 9755, Intel Xeon 6975P-C, Intel Xeon Platinum 8259CL).", "search for the step's paths with the learned potential PET-MAD and D3(BJ) (87 atoms): 818 s on 16 vCPUs (AMD EPYC).", "r²SCAN+rVV10 relaxation of a molecule in our DFT code, with the learned potential PET-MAD choosing the steps (5 atoms): 18 s on 8 vCPUs (AMD EPYC).", "r²SCAN+rVV10 single point of a molecule in our DFT code, with a search for lower electronic states (5 atoms): 19 s on 8 vCPUs (AMD EPYC).", "r²SCAN+rVV10 search for saddles and their ends in our DFT code, with the learned potential PET-MAD choosing the steps (87 atoms): 1,012 s on 16 vCPUs (Intel Xeon).", "rev-vdW-DF2 single point of a molecule in our DFT code, with a search for lower electronic states (5 atoms): 11 s on 8 vCPUs (AMD EPYC).", "RPBE single point of a molecule in our DFT code, with a search for lower electronic states (5 atoms): 6 s on 8 vCPUs (AMD EPYC).", "HSE06-D3(BJ) single point of a molecule in our DFT code, with a search for lower electronic states (5 atoms): 16 s on 8 vCPUs (AMD EPYC).", "rev-vdW-DF2 single point in our DFT code, with a search for lower electronic states (82 atoms): 79 s on 16 vCPUs (AMD EPYC).", "RPBE single point in our DFT code, with a search for lower electronic states (82 atoms): 82 s on 16 vCPUs (AMD EPYC).", "HSE06-D3(BJ) single point in our DFT code, with a search for lower electronic states (82 atoms): 15 s on one H200.", "rev-vdW-DF2 single points on 4 structures in our DFT code, with a search for lower electronic states (87 atoms): 459 s on 16 vCPUs (AMD EPYC).", "RPBE single points on 4 structures in our DFT code, with a search for lower electronic states (87 atoms): 308 s on 16 vCPUs (AMD EPYC).", "HSE06-D3(BJ) single points on 4 structures in our DFT code, with a search for lower electronic states (87 atoms): 108 s on one H100.", "r²SCAN+rVV10 force constants by finite differences in our DFT code, 5 runs (82 to 87 atoms): 599 to 2,714 s each on 16 vCPUs (AMD EPYC, Intel Xeon).", "r²SCAN+rVV10 force constants by finite differences in our DFT code (5 atoms): 53 s on 8 vCPUs (AMD EPYC)."]}